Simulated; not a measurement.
{"formula": "OsICl6", "space_group": "C2/m", "property": "orbital make-up of the electronic states", "method": {"name": "r²SCAN+rVV10, with Löwdin's projections of the states", "program": "our DFT code", "known_error": "In our tests on 61 crystals, our DFT code and VASP agreed within 0.05 eV on a centre and 1 point on a share nine times in ten, but another choice of orbitals often changes a share by 10 to 60% of itself, and typically moves a centre by 0.1 eV, or by 0.3 for an early metal's d and 0.7 for a metal's p."}, "notes": ["Our DFT code projects the states on free atoms' orbitals, made orthogonal by Löwdin's method, and our own script averages over energy, so counts and shares are approximate.", "A shell's centre is the mean energy of the middle 80% of its filled states, over all its element's atoms, and its marks are the means around their 10% and 90% points. Its count includes its share of the bonds, so a formally empty shell has one too.", "Energies are from the valence-band top, and states are counted down to −12 eV, or −17 for I 5p and Cl 3p. A shell may have gaps between its marks, so its centre is a mean and needn't be a level. Weight in a distant band can pull a mark far out, and the centre too.", "The shares of the highest filled and the lowest empty state are means over any states that are degenerate with them. Those within 0.3 eV can differ, since a flatter band nearby can outweigh that state.", "The rest of the states lies in shells that aren't named, such as most elements' outer s, or in no orbital, as between the atoms. Most metals' empty p shells aren't projected on, so their neighbours' counts and shares take in part of that weight.", "These states are calculated without spin–orbit coupling, which would split I 5p and Os 5d.", "The remaining notes are on the crystal's structure and ground state.", "Without a U, the gap in r²SCAN+rVV10 of a compound with moments on an open d shell can be several times too narrow.", "The magnetic orders were compared without spin–orbit coupling, which is strong on Os, and can change which is lowest.", "r²SCAN+rVV10 can choose the wrong magnetic order, or give one to a crystal that really has none."], "values": {"filled_shells": {"Os 5d": {"electrons_per_atom": 5.8, "centre_eV": -4.0, "lower_mark_eV": -5.6, "upper_mark_eV": -0.7}, "I 5p": {"electrons_per_atom": 4.7, "centre_eV": -1.52, "lower_mark_eV": -5.5, "upper_mark_eV": -0.4}, "Cl 3p": {"electrons_per_atom": 5.3, "centre_eV": -2.91, "lower_mark_eV": -5.5, "upper_mark_eV": -1.0}}, "shares_within_0.3_eV_of_the_valence_band_top_percent": {"Cl 3p": 42, "I 5p": 37, "Os 5d": 20, "the rest": 1}, "shares_within_0.3_eV_of_the_conduction_band_bottom_percent": {"Os 5d": 46, "Cl 3p": 41, "I 5p": 11, "the rest": 2}, "shares_of_the_highest_filled_state_percent": {"I 5p": 47, "Cl 3p": 38, "Os 5d": 15, "the rest": 1}, "shares_of_the_lowest_empty_state_percent": {"Cl 3p": 42, "Os 5d": 41, "I 5p": 14, "the rest": 2}}, "structure": {"cell": {"a": 10.648, "b": 7.783, "c": 6.852, "beta": 128.43}, "sites": [["Os", "2a", 0, 0, 0], ["I", "2d", 0, 0.5, 0.5], ["Cl", "4g", 0, 0.2923, 0], ["Cl", "4i", 0.1496, 0, 0.8666], ["Cl", "4i", 0.2304, 0, 0.424]], "relaxed_in": "r²SCAN+rVV10", "starting_structure": "a calculated one from the Alexandria database"}, "ground_state": {"method": "r²SCAN+rVV10", "program": "our DFT code", "energy_above_hull_meV_per_atom": 28, "magnetic_order": "antiferromagnetic"}, "notes_on_the_results": {"notes": ["The remaining notes are on the crystal's structure and ground state.", "The crystal's relaxation began in space group C2/c with 16 atoms in the primitive cell, and ended within 0.03 Å of the higher symmetry of space group C2/m."]}, "run_times": {"this_property": ["Our DFT code, r²SCAN+rVV10 single point with density of states (32 atoms, 36 k-points, 252-point k-mesh for the density of states, spin-polarised): 5.5 min on 16 vCPUs (Intel Xeon)."]}}